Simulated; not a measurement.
{"formula": "SrTa2O6", "space_group": "Pnma", "property": "lattice thermal conductivity", "of": {"temperature_K": 300}, "method": {"name": "the phonons' Boltzmann equation with three-phonon, four-phonon and isotope scattering, and wave-like tunnelling between branches, on forces from r²SCAN", "program": "The DFT code, phono3py 4.13 and FourPhonon 1.3, with our own scripts for the force constants", "known_error": "In our test of r²SCAN near 300 K on 44 crystals that are bonded in three dimensions, it lay typically 13% above single crystals' measured values and 50% above polycrystals', and one in ten was off by a factor of 2."}, "notes": ["The conductivity is a mean over directions, for the perfect lattice as it is at 0 K, whether or not that survives to this temperature.", "The force constants were fitted to the forces in 40 randomly displaced supercells, with Born charges found by perturbation theory with r²SCAN.", "The strongest bonds set the cubic forces' share, which says little of a loosely held atom.", "The carriers' medians are weighted by the heat that each mode carries, and that of the free path needn't be the product of the other two. These medians follow whichever modes still carry the heat, so more scattering can raise them.", "The carriers' speed along a direction is only its part that way, and the figures that name no direction are of the mean.", "Branches are counted from the lowest at each wavevector.", "The phonons' mesh has 105 wavevectors, and a listed mode's share of the heat is that of all its equivalent wavevectors together. The modes nearest Γ also stand for the longer waves that the mesh misses, so their shares, and those of the lowest frequencies, depend on the mesh.", "Tunnelling between branches is in the conductivity, and is left out of the shares of the heat and of the medians. Tunnelling isn't calculated again for any figure in grains, with one isotope or without four-phonon scattering.", "The grains' walls are taken to scatter every phonon.", "Wavevectors q are in the reciprocal axes of the conventional cell.", "The values leave out spin–orbit coupling.", "The remaining notes are on the crystal's structure and ground state.", "In a wide-gap oxide of Ti, V, Nb, Ta, Mo or W, the gap in r²SCAN is typically 0 to 15% below the measured edge of absorption, by our tests."], "structure": {"cell": {"a": 11.044, "b": 7.638, "c": 5.625}, "sites": [["Sr", "4c", 0.0394, 0.25, 0.0378], ["Ta", "8d", 0.1426, 0.5043, 0.5354], ["O", "4c", 0.1461, 0.25, 0.4695], ["O", "4c", 0.3702, 0.25, 0.1384], ["O", "8d", 0.0242, 0.5337, 0.2819], ["O", "8d", 0.2134, 0.0489, 0.859]], "relaxed_in": "r²SCAN", "starting_structure": "a measured one from the Crystallography Open Database"}, "values": {"conductivity_W_per_m_K": 5.1, "conductivity_by_axis_W_per_m_K": {"a": 3.7, "b": 8.0, "c": 3.6}, "isotopically_pure_conductivity_W_per_m_K": 5.2, "conductivity_in_100_nm_grains_W_per_m_K": 4.0, "lattice_thermal_diffusivity_mm2_per_s": 2.1, "isochoric_heat_capacity_MJ_per_m3_K": 2.42, "heat_carriers": {"median_free_path_nm": 18, "median_speed_km_per_s": 2.6, "median_lifetime_ps": 7.2, "percent_of_heat_capacity_that_carries_half_the_heat": 1.9}, "heat_carriers_along_the_best_direction": {"median_speed_km_per_s": 2.3, "median_lifetime_ps": 5.9, "percent_of_heat_capacity_that_carries_half_the_heat": 1.7}, "heat_carriers_along_the_worst_direction": {"median_speed_km_per_s": 2.1, "median_lifetime_ps": 12, "percent_of_heat_capacity_that_carries_half_the_heat": 0.34}, "frequency_below_which_heat_is_carried_cm-1": {"50%": 72, "90%": 195}, "percent_of_heat_by_frequency_cm-1": {"0 to 50": 32, "50 to 100": 38, "100 to 150": 16, "150 to 200": 4, "200 to 250": 2, "250 to 300": 2, "300 to 350": 1, "over 350": 4}, "percent_of_heat_by_branch": {"1": 22, "2": 15, "3": 10, "4": 5, "5": 3, "6": 3, "7 to 108": 42}, "modes_that_carry_the_most_heat": [{"branch": 1, "at": "q = (0, 1/5, 0)", "equivalent_wavevectors": 2, "frequency_cm-1": 25, "speed_km_per_s": 2.6, "lifetime_ps": 80, "percent_of_heat": 3.6}, {"branch": 3, "at": "q = (0, 0, 1/7)", "equivalent_wavevectors": 2, "frequency_cm-1": 44, "speed_km_per_s": 5.0, "lifetime_ps": 21, "percent_of_heat": 3.1}, {"branch": 1, "at": "q = (1/3, 0, 0)", "equivalent_wavevectors": 2, "frequency_cm-1": 29, "speed_km_per_s": 2.6, "lifetime_ps": 57, "percent_of_heat": 3.1}, {"branch": 1, "at": "q = (1/3, 1/5, 1/7)", "equivalent_wavevectors": 8, "frequency_cm-1": 43, "speed_km_per_s": 2.6, "lifetime_ps": 16, "percent_of_heat": 2.5}, {"branch": 3, "at": "q = (0, 1/5, 0)", "equivalent_wavevectors": 2, "frequency_cm-1": 56, "speed_km_per_s": 6.1, "lifetime_ps": 9.8, "percent_of_heat": 2.4}, {"branch": 1, "at": "q = (0, 0, 1/7)", "equivalent_wavevectors": 2, "frequency_cm-1": 27, "speed_km_per_s": 3.0, "lifetime_ps": 39, "percent_of_heat": 2.1}, {"branch": 2, "at": "q = (0, 1/5, 0)", "equivalent_wavevectors": 2, "frequency_cm-1": 29, "speed_km_per_s": 3.3, "lifetime_ps": 30, "percent_of_heat": 2.1}, {"branch": 2, "at": "q = (0, 1/5, 1/7)", "equivalent_wavevectors": 4, "frequency_cm-1": 42, "speed_km_per_s": 3.1, "lifetime_ps": 18, "percent_of_heat": 2.0}], "heat_capacity_weighted_anharmonic_linewidth_percent_of_frequency": 2.0, "cubic_forces_at_classical_thermal_displacements_percent_of_harmonic": 14, "four_phonon_percent_of_heat_carrying_phonons_scattering": 5, "tunnelling_percent_of_conductivity": 11}, "ground_state": {"method": "r²SCAN", "program": "dft", "energy_above_hull_meV_per_atom": 0, "magnetic_order": "none"}, "notes_on_the_results": {"notes": ["The conductivity would be 5% higher without four-phonon scattering, and 1% lower in the relaxation-time approximation.", "Our own correction for the longest sound waves, which phono3py's mesh samples poorly, gives 13% of the conductivity.", "A separate calculation of its harmonic spectrum, by frozen waves, found no imaginary mode at its own wavevectors."]}, "run_times": {"this_property": ["Drawing of randomly displaced supercells: 2 s on 4 vCPUs (AMD EPYC).", "r²SCAN single point, 44 runs: from 10 s (108 atoms, 3 k-points) to 68 s (180 atoms, 6 k-points) on 16 vCPUs, summing to 19 min.", "r²SCAN DFPT permittivity and Born charges with their ground state (36 atoms, 24 k-points, 24-point k-mesh for the density and further k-points of its own for the field's response): 36 s on 16 vCPUs (AMD EPYC).", "phono3py and FourPhonon, phonon Boltzmann transport with three-phonon scattering and randomly sampled four-phonon processes, after a fit of force constants to given forces (36 atoms, 105 three-phonon q-points): 4.4 min on 16 vCPUs (Intel Xeon).", "Together these used 6.4 vCPU-hours."]}}